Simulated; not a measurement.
{"formula": "Sc4Pt2Au", "space_group": "R-3m", "property": "relaxed structure and formation energy", "method": {"name": "r²SCAN", "program": "dft", "known_error": "On alloys and other crystals with few anions or none in our tests, it missed measured formation enthalpies by 0.05 eV per atom and volumes by 1.5% on average. Its competing phases and elements may have used any of our builds. Put on one zero, their energies agreed within 0.13 meV per atom in nine of ten, but about one magnetic run in fifty ended in another state."}, "notes": ["A learned potential took the relaxation's first steps, and DFT finished it. No distortion of lower symmetry was looked for, except any that an order of spins or orbitals brings, so the crystal may be unstable against one.", "The values with spin–orbit coupling rest on a further run, with no atom moved. All the others leave it out.", "The hull is built from a list of measured and predicted phases of these elements, in the same method. Most of those were relaxed by a learned potential and then loosely by DFT, which in a few left the potential's cell as it was.", "In our tests the cohesive energies of 22 transition metals missed by 0.4 eV per atom on average, and a compound carries its elements' errors in proportion.", "The states at the Fermi level are averaged over about 0.1 eV.", "A label such as Sc1 counts that element's sites, in the structure's order.", "The formation energy is relative to hcp Sc (ferromagnetic in r²SCAN, unlike the real metal; the moments lower that metal by about 40 meV per Sc atom), fcc Pt and fcc Au.", "Our list of phases has no other structure of this formula, so none was compared."], "values": {"formation_energy_eV_per_atom": -1.03, "energy_above_hull_meV_per_atom": 42, "cohesive_energy_eV_per_atom": 5.44, "band_gap_eV": 0.0, "states_at_fermi_level_per_eV_per_atom": 0.67, "unenhanced_sommerfeld_coefficient_mJ_per_K2_per_mol_of_atoms": 1.58, "density_g_per_cm3": 9.1, "volume_Å3_per_atom": 19.99, "magnetic_order": "none", "formation_energy_with_spin_orbit_eV_per_atom": -1.038, "band_gap_with_spin_orbit_eV": 0.0, "states_at_fermi_level_with_spin_orbit_per_eV_per_atom": 0.69, "dimensions_of_bonding": 3, "is_polar": false, "nearest_neighbours_Å": {"Sc–Pt": 2.73, "Sc–Au": 2.88}, "neighbours": {"Sc1": "4 Pt (1 at 2.73 and 3 at 2.87 Å), 1 Au at 2.90 Å and 6 Sc (3 at 3.18 and 3 at 3.26 Å)", "Sc2": "4 Pt (3 at 2.80 and 1 at 2.92 Å), 3 Au at 2.88 Å and 6 Sc (3 at 3.26 and 3 at 3.40 Å)", "Pt": "8 Sc at 2.73 to 2.92 Å and 3 Au at 3.27 Å", "Au": "8 Sc (6 at 2.88 and 2 at 2.90 Å) and 6 Pt at 3.27 Å"}, "lowest_mixture_of_other_formulas": [{"formula": "Sc3Pt2", "space_group": "P-3m1", "share_of_atoms": 0.714, "formation_energy_eV_per_atom": -1.157, "structure_is_from": "OQMD"}, {"formula": "ScAu", "space_group": "Cmcm", "share_of_atoms": 0.286, "formation_energy_eV_per_atom": -0.86, "structure_is_by_analogy": true}], "energy_above_that_mixture_meV_per_atom": 42}, "structure": {"cell": {"a": 4.64, "c": 22.506}, "sites": [["Sc", "6c", 0, 0, 0.1287], ["Sc", "6c", 0, 0, 0.3799], ["Pt", "6c", 0, 0, 0.2499], ["Au", "3a", 0, 0, 0]], "relaxed_in": "r²SCAN", "before_relaxation": {"source": "a calculated one from the Alexandria database", "space_group": "R-3m", "cell": {"a": 4.66, "c": 22.658}, "sites": [["Sc", "6c", 0, 0, 0.1289], ["Sc", "6c", 0, 0, 0.3801], ["Pt", "6c", 0, 0, 0.2496], ["Au", "3a", 0, 0, 0]]}}, "notes_on_the_results": {"notes": ["The ScAu in the mixture lies 5 meV per atom below a measured form, which is in space group Pm-3m (COD 1510291).", "No lower state came from starting with parallel or opposed spins."]}, "run_times": {"relaxation_and_ground_state": ["The learned potential PET-MAD, first guess at the structure, which DFT may not use (7 atoms): 12 s on 4 vCPUs (AMD EPYC).", "r²SCAN single point, 11 runs: from 7 s (7 atoms, 256 k-points, light settings) to 27 s (14 atoms, 128 k-points, spin-polarised, light settings) on 4 vCPUs (AMD EPYC), summing to 2.7 min.", "r²SCAN relaxation (7 atoms, 256 k-points, 5 steps): 17 s on 4 vCPUs (AMD EPYC).", "r²SCAN single point with band energies (7 atoms, 392 k-points, bands at 154 k-points): 18 s on 4 vCPUs (AMD EPYC).", "r²SCAN single point with density of states (7 atoms, 196 k-points, 1,568-point k-mesh for the density of states): 12 s on 4 vCPUs (AMD EPYC).", "r²SCAN+SOC single point with density of states (7 atoms, 196 k-points, 1,568-point k-mesh for the density of states): 22 s on 16 vCPUs (AMD EPYC).", "Together these used 21 vCPU-minutes."]}}